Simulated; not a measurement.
{"formula": "Y3Mg3Rh2Al", "space_group": "P-62m", "property": "optical response and colour of a metal", "method": {"name": "r²SCAN", "program": "dft", "known_error": "In our tests on 21 metals, its reflectance near 633 nm missed the measured one by 4 percentage points in the median, but by 19 to 28 in copper, TiN and AuAl₂, and in an earlier test by 38 in VN."}, "notes": ["The spectrum is that of independent particles, without local fields or spin–orbit coupling. The free electrons' damping isn't calculated, but taken as 0.1 eV. The transitions between bands are smeared by 0.1 eV, and their lifetimes, which would smooth peaks and dips, are left out.", "A reflectance is a flat surface's at normal incidence, and the colour is that of its mirror reflection in daylight. They and ε are means over polarisations. The film is free-standing and has that mean ε, and the sunlight is AM1.5G. The sphere is far smaller than the wavelength, and a value for a range is a mean over photon energy.", "The lowest plasmon is taken as the first energy at which ε₁ rises through zero with an ε₂ under 2, or under 5 if that zero is sharp. The strongest peak of energy loss can lie far higher. Over 8 eV ε₁ often grazes zero, so the plasmon can be many eV wide, and another zero could have counted. Its energy hasn't been tested against measurement."], "values": {"unscreened_plasma_energy_of_free_electrons_eV": 3.74, "least_unscreened_plasma_energy_over_polarisations_eV": 2.92, "polarisation_of_plasmon_and_onset": "along c", "lowest_plasmon_eV": 12.69, "interband_onset_eV": null, "reflectance_percent": {"450 nm": 61, "550 nm": 59, "633 nm": 60, "650 nm": 60}, "permittivity_at_633_nm": {"ε1": -5.4, "ε2": 20}, "interband_ε2": {"0.5 eV": 77, "0.75 eV": 48, "1 eV": 31, "1.25 eV": 27, "1.5 eV": 32, "2 eV": 20, "3 eV": 11, "5 eV": 4.7}, "plasmonic_quality_−ε1/ε2_at_633_nm": 0.26, "colour_CIELAB": {"L*": 82, "a*": 0, "b*": -1, "C*": 1}, "sunlight_absorbed_by_an_opaque_piece_percent": 36, "daylight_through_a_10_nm_film_percent": 22, "width_of_hyperbolic_range_eV": 0.0, "absorption_of_a_small_sphere_in_water_um2_per_um3": {"400 to 700 nm": 16, "700 to 1350 nm": 5.1}, "mean_interband_ε2_from_800_to_2500_nm": 38}, "structure": {"cell": {"a": 7.322, "c": 4.177}, "sites": [["Y", "3f", 0.4248, 0, 0], ["Mg", "3g", 0.749, 0, 0.5], ["Rh", "2d", "1/3", "2/3", 0.5], ["Al", "1a", 0, 0, 0]], "relaxed_in": "r²SCAN", "starting_structure": "a calculated one from the Open Quantum Materials Database"}, "ground_state": {"method": "r²SCAN", "program": "dft", "energy_above_hull_meV_per_atom": 93, "magnetic_order": "none"}, "notes_on_the_results": {"notes": ["The free electrons' plasma energy is 3.74 eV (2.9 across c and 5.0 along c). The plasmon is given for light polarised along c, where the crystal conducts best. With the transitions between bands, the lowest plasmon lies at 12.69 eV, where that polarisation's ε₁ rises through zero and ε₂, with the free electrons' part, is 0.47.", "For light polarised along c, the ε₂ of the transitions between bands is already over 1 at 0.3 eV, the lowest energy that is looked at, so no onset is given. A clear window, in which it stays under 1 just above the plasmon, is looked for only where the plasmon lies under 5 eV.", "At 633 nm, depending on the polarisation, it reflects 62% across c and 54% along c, a contrast of 9 points by the unrounded values.", "The absorption of a small sphere of it in water has no strong, clear peak between 0.5 and 5 eV, but rises to 112 μm² per μm³ by 5 eV. The sphere's plasmon needs ε₁ near −3.5 and a small ε₂.", "From 1.36 eV to 1.46 eV, ε₁ is negative for one polarisation and positive for another. But to count as hyperbolic it has to be larger in size than ε₂ in both, and no such range is 0.05 eV wide. Within that stretch it comes nearest at 1.40 eV, where ε is 1.1 + 34i across c and −2.8 + 17i along c."]}, "run_times": {"this_property": ["r²SCAN single point with independent-particle optics (9 atoms, 396 k-points, 134 bands, k·p interpolation between the k-points): 95 s on 4 vCPUs (Intel Xeon)."]}}